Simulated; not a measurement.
{"property": "core-level binding energies and their shifts (XPS)", "surface": "bare Ir(111)", "species": "HNEtMe (ethylmethylamine), adsorbed whole. Its N is bonded to 1 Ir of the surface.", "structure_from": "r²SCAN+rVV10 in our DFT code relaxed it, after a search with a learned potential. It's the lowest structure found in which the adsorbate stays whole, and its reactions, which may lead lower, weren't searched for. In that functional it lies at -1.75 eV from the clean slab and the free adsorbate.", "series": ["Core levels after adsorption of the secondary amines on bare Ir(111), changing the alkyl groups", "Core levels after adsorption of HNEtMe on the close-packed faces of bare metals, changing the metal"], "slab": "The slab was cut from the bulk crystal, with 4 atomic layers. The lowest 2 are held at the bulk's places. Here its cell has 64 Ir, 3 C, N and 9 H in all, on 1.02 nm², which makes 0.98 of the added species per nm².", "definition": "A binding energy is the energy that takes one electron out of that atom's core shell, with the other electrons relaxed and the nuclei held, as in the main line of an X-ray photoelectron spectrum (XPS). It counts from the Fermi level. For a shift from a gas, the clean face's work function is added. A shift is this line less the other, so that a positive one is a higher binding energy. Its initial-state part is the change in the depth of the shell's Kohn–Sham level without a hole, and its final-state part is the rest, which is negative where the hole is better screened. Satellites, multiplets and vibrations are left out.", "method": "Plane-wave PAW DFT in VASP 6.6.1, in r²SCAN, RPBE and PBEsol, all on that one structure, with a cutoff of 450 eV, real-space projectors, Gaussian smearing of 0.15 eV, a shifted 3×3 mesh, and the Coulomb kernel cut off across the vacuum. The PAW files are Ir, C, N_GW and H. Each energy is the difference of two self-consistent total energies, with and without the hole (ΔSCF). The hole is spherical and has no spin, and the rest of the core is frozen. The runs have no spin. The electron goes to the Fermi level. Our own classical correction, for a charge and its mirror image with the calculated dipole, takes out the repulsion of the hole's periodic images. Charges are Bader's, from critic2, and count the hole's own. They're only a rough guide to a shift, since a hole makes its atom's basin swell, and the border between two atoms of one element moves easily. So a species' gain of Bader electrons overstates what the hole draws from the slab, most of all where its atom is bonded to the surface. A bond here is a distance within about 0.4 Å of the sum of two covalent radii.", "scale": "The calculation gives only differences, so each functional is made to match one measured line of each element, which no shift depends on: N 1s at 405.52 eV in NH3 gas (as given by Jana and Herbert, 2023); C 1s at 290.84 eV in CH4 gas (as given by Wang and Chong, 2025); Ir 4f7/2 at 60.8 eV from the Fermi level in iridium (as given by the X-Ray Data Booklet).", "known_errors": "Our lab check was on faces of metals, clean and with atoms or small molecules. r²SCAN missed 19 measured shifts of the substrate's own top atoms by 0.07 eV on average, or 20% of their mean size (RPBE by 0.06 eV and PBEsol by 0.06 eV), and by 0.1 at most, and had the right sign in 15 of the 15 of 0.2 eV or more. It missed 34 binding energies by 0.20 eV on average, or 0.05% (RPBE by 0.26 eV and PBEsol by 0.27 eV), and by 0.7 at most. In a change of those from one species or surface to another it missed by 0.29 eV, or 23% of the changes' mean size. That met our own marks. It had no case like this one, with such a species on this sort of substrate, so these values' errors may be larger. On the molecules by which we chose the PAW files, r²SCAN's shifts differed on average from those of all-electron PySCF, whose whole core relaxes, by 0.04 eV for N (1%; 8 molecules; 0.02 eV in the final-state part alone) and 0.05 eV for C (1%; 10 molecules; 0.03 eV in the final-state part alone). No all-electron calculation has tested the frozen core of Ir. In tests on Al, Cu or Ru, a line moved by 0.02 eV on average and 0.07 at most with the holes twice as far apart, at the same coverage (6 holes, in PBEsol); by 0.01 eV on average and 0.02 at most with a finer k-mesh (6 holes, in PBEsol); by 0.04 eV on average and 0.14 at most with a cutoff of 600 eV and exact projectors (6 holes, in r²SCAN). At the top of a tall species the holes' distance moved one by 0.11 eV. No thicker slab of a metal was tested. No shift of a surface species from a free molecule was checked against measurements, and such a one also has the error of the face's vacuum level. The lines are for this coverage, and include the field of the species in the other cells. In three PBEsol tests outside metals, a quarter of the coverage moved a line by 0.14 to 0.37 eV, or 14 to 27% of the species' change to the vacuum level. A line also depends on its structure: bonds 0.02 Å shorter moved one molecule's Hf 4f by 0.22 eV.", "substrate": {"about": "Its own lines are of a hole in a supercell of 64 atoms of the bulk crystal, at the slab's calculated lattice. The scales' crystals have lattices of their own, so even a pure metal's line can differ a little from the one that sets its scale.", "binding_energy_eV": {"Ir 4f7/2": {"r²SCAN": 60.81, "RPBE": 60.81, "PBEsol": 60.81}}, "clean_face's_work_function_eV": {"r²SCAN": 5.56, "RPBE": 5.35, "PBEsol": 5.64}, "work_function_with_the_species_in_r²SCAN_eV": 4.22}, "lines": [{"line": "N 1s", "atom": "N1", "which_is": "N in HNEtMe, bonded to H and 2 C, and to Ir of the surface", "atoms_like_it_with_itself": 1, "bond_lengths_ang": {"H": [1.02], "C": [1.48, 1.49], "surface Ir": [2.19]}, "height_over_the_clean_face's_outermost_heavy_atom_ang": 2.3, "binding_energy_eV": {"r²SCAN": 399.73, "RPBE": 399.78, "PBEsol": 399.81}, "shifts": [{"from": "free HNEtMe's N bonded to H and 2 C", "eV": {"r²SCAN": 0.65, "RPBE": 0.52, "PBEsol": 0.71}, "initial-state_part_in_r²SCAN_eV": 3.75, "final-state_part_in_r²SCAN_eV": -3.1}], "in_r²SCAN": {"bader_charge_without_and_with_the_hole_e": [-1.08, -1.18], "species'_gain_of_bader_electrons_with_the_hole": 0.47, "correction_for_the_hole's_images_already_included_eV": -0.04}}, {"line": "C 1s", "atom": "C2", "which_is": "C in HNEtMe, bonded to 3 H and N", "atoms_like_it_with_itself": 1, "bond_lengths_ang": {"H": [1.09, 1.09, 1.1], "N": [1.48]}, "height_over_the_clean_face's_outermost_heavy_atom_ang": 3.0, "binding_energy_eV": {"r²SCAN": 285.38, "RPBE": 285.39, "PBEsol": 285.29}, "shifts": [{"from": "free HNEtMe's C bonded to 3 H and N", "eV": {"r²SCAN": -0.37, "RPBE": -0.51, "PBEsol": -0.38}, "initial-state_part_in_r²SCAN_eV": 2.02, "final-state_part_in_r²SCAN_eV": -2.39}], "in_r²SCAN": {"bader_charge_without_and_with_the_hole_e": [0.29, -0.81], "species'_gain_of_bader_electrons_with_the_hole": 0.39, "correction_for_the_hole's_images_already_included_eV": -0.07}}, {"line": "C 1s", "atom": "C3", "which_is": "C in HNEtMe, bonded to 2 H, N and C", "atoms_like_it_with_itself": 1, "bond_lengths_ang": {"H": [1.1, 1.1], "N": [1.49], "C": [1.51]}, "height_over_the_clean_face's_outermost_heavy_atom_ang": 3.0, "binding_energy_eV": {"r²SCAN": 285.5, "RPBE": 285.52, "PBEsol": 285.45}, "shifts": [{"from": "free HNEtMe's C bonded to 2 H, N and C", "eV": {"r²SCAN": -0.26, "RPBE": -0.4, "PBEsol": -0.27}, "initial-state_part_in_r²SCAN_eV": 2.09, "final-state_part_in_r²SCAN_eV": -2.35}], "in_r²SCAN": {"bader_charge_without_and_with_the_hole_e": [0.28, -0.78], "species'_gain_of_bader_electrons_with_the_hole": 0.4, "correction_for_the_hole's_images_already_included_eV": -0.08}}, {"line": "C 1s", "atom": "C4", "which_is": "C in HNEtMe, bonded to 3 H and C", "atoms_like_it_with_itself": 1, "bond_lengths_ang": {"H": [1.09, 1.09, 1.1], "C": [1.51]}, "height_over_the_clean_face's_outermost_heavy_atom_ang": 3.3, "binding_energy_eV": {"r²SCAN": 284.44, "RPBE": 284.49, "PBEsol": 284.38}, "shifts": [{"from": "free HNEtMe's C bonded to 3 H and C", "eV": {"r²SCAN": -0.58, "RPBE": -0.71, "PBEsol": -0.6}, "initial-state_part_in_r²SCAN_eV": 1.66, "final-state_part_in_r²SCAN_eV": -2.24}], "in_r²SCAN": {"bader_charge_without_and_with_the_hole_e": [-0.06, -1.12], "species'_gain_of_bader_electrons_with_the_hole": 0.35, "correction_for_the_hole's_images_already_included_eV": -0.12}}, {"line": "Ir 4f7/2", "atom": "Ir5", "which_is": "surface Ir bonded to 9 Ir, and to N of the species", "atoms_like_it_with_itself": 1, "bond_lengths_ang": {"Ir": "2.73 to 2.75", "species N": [2.19]}, "height_over_the_clean_face's_outermost_heavy_atom_ang": 0.1, "binding_energy_eV": {"r²SCAN": 60.67, "RPBE": 60.66, "PBEsol": 60.67}, "shifts": [{"from": "the substrate's own line", "eV": {"r²SCAN": -0.13, "RPBE": -0.15, "PBEsol": -0.14}, "initial-state_part_in_r²SCAN_eV": -0.23, "final-state_part_in_r²SCAN_eV": 0.1}], "in_r²SCAN": {"bader_charge_without_and_with_the_hole_e": [0.11, -0.05], "correction_for_the_hole's_images_already_included_eV": 0.0}}], "agreement_of_the_functionals": {"shifts_whose_sign_they_agree_on": 5, "shifts_whose_sign_they_disagree_on": 0, "their_mean_span": "0.12 eV, or 31% of the shifts' mean size"}, "clean_face's_top_atoms'_binding_energies_in_r²SCAN_eV": ["Ir bonded to 9 Ir, 0.0 Å deep: 60.34", "Ir bonded to 12 Ir, 2.2 Å deep: 60.96"], "structure": {"about": "In Å, with z along the outward normal. The atoms with lines are numbered, and the rest of the species and the slab's nearest atoms follow.", "cell_ang": [[10.844, 0.0, 0.0], [-5.422, 9.391, 0.0], [0.0, 0.0, 21.0]], "atoms": ["N1 0.00 0.00 0.00", "C2 1.21 0.49 0.69", "C3 -1.24 0.39 0.74", "C4 -1.37 1.87 1.01", "Ir5 0.01 0.19 -2.18", "H -2.36 2.08 1.39", "H -1.25 2.45 0.08", "H -0.63 2.23 1.72", "H -1.24 -0.17 1.69", "H -2.09 0.02 0.15", "H 0.03 -1.02 0.02", "H 1.13 0.29 1.76", "H 2.08 -0.02 0.28", "H 1.32 1.56 0.52", "Ir -1.35 2.55 -2.30", "Ir -2.73 0.17 -2.31", "Ir 2.74 0.18 -2.31", "Ir 1.37 2.55 -2.31", "Ir 1.35 0.96 -4.45", "Ir 1.38 -2.19 -2.30", "Ir -1.37 -2.18 -2.31", "Ir -1.34 0.96 -4.45", "Ir 0.01 -1.37 -4.45"]}, "run_times": ["the ground state of a slab in VASP, in PBEsol and then RPBE and then r²SCAN (77 atoms): 2,682 s on 16 vCPUs (AMD EPYC).", "a core hole of a slab in VASP, in PBEsol and then RPBE and then r²SCAN, 5 runs (77 atoms): 2,088 to 4,097 s each on 16 vCPUs (AMD EPYC, Intel Xeon)."]}